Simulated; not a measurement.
{"material": "K₀.₅Ag₀.₅NbO₃/Ca₀.₅Pb₀.₅ZrO₃ on K₀.₅Ag₀.₅NbO₃(001)", "family": "junctions of perovskite oxides", "design": {"substrate": "K0.5Ag0.5NbO3", "face": "001", "first": "K0.5Ag0.5NbO3", "second": "Ca0.5Pb0.5ZrO3"}, "junction": "K₀.₅Ag₀.₅NbO₃/Ca₀.₅Pb₀.₅ZrO₃ on K₀.₅Ag₀.₅NbO₃(001)", "structure": "perovskite", "substrate": "K₀.₅Ag₀.₅NbO₃", "face": "(001)", "method": {"program": "dft", "version": "0.2.0 for most permittivities and relaxations of superlattices", "settings": "PAW at 520 eV. Each layer is relaxed in r²SCAN as a strained bulk crystal. Its band edges are those of a dielectric-dependent hybrid, which is PBE0 with its share of exact exchange set once to the inverse of the layer's electronic permittivity in r²SCAN. r²SCAN adds the shifts from a finer k-mesh and from spin–orbit coupling. The potentials at the atoms of an r²SCAN superlattice line up the two layers, whose middles are held while the interfaces relax, and the barriers are the mean of its two interfaces'."}, "check_against_measurements": {"summary": "The barrier for holes was compared with five measured junctions (Schafranek et al., 2011; Treske et al., 2015; Baniecki et al., 2017; Kim et al., 2019; Hoffmann et al., 2026), which are too few for a verdict. Two of the five are photoemission values that their authors think 0.3 and 0.4 eV too small, and two more junctions were left out since laboratories disagree. Its mean error was 0.58 eV in a value, more than the measured values' mean size of 0.34 eV, and 0.43 eV in a change between two junctions, which beats predicting no change (0.73 eV) only through one of the five. Two barriers calculated as 1.1 eV were measured as 0.16 and 0.30 eV, and one calculated as −0.54 eV as 0.15 eV. HSE06, which hadn't been chosen beforehand, did better on the same five, with 0.37 eV in a value and 0.16 eV in a change. The barrier for electrons did worse than predicting no change, with a mean error of 1.2 eV on six junctions, whose values were derived from valence offsets and gaps, or from tunnelling fits that their authors call underestimates (Kim et al., 2017 and 2019; Cho et al., 2021). Alloys and the gaps are unchecked.", "properties": {"barrier for holes": {"bar": "missed, with too few cases, an error in a change of 0.43 eV, against a bar of 0.35 and 0.73 for predicting no change, and an error in a value of 0.58 eV, against a bar of 0.17", "least_change_taken_as_resolved": "0.75 eV"}}, "failed": {"barrier for electrons": "an error in a change of 0.83 eV, against a bar of 0.13 and 0.27 for predicting no change"}}, "warnings": "An alloy is one small ordered cell, the interfaces are undoped, and the atoms don't vibrate. Whether a layer could be grown, or would relax its strain, separate or take another structure, is untested. Each bulk layer keeps a centre of inversion, so a ferroelectric is calculated unpolarised. The superlattice's free planes can polarise. In five junctions with a titanate, barring their moves in the plane changed the r²SCAN line-up by up to 0.05 eV. Relaxed in the DFT code's r²SCAN, eleven alloys' lattice constants lay from 0.1% below to 0.8% above the interpolated ones, so an alloy's strains can be out by that much. Two B cations in equal amounts are in rock-salt order, whose gap may be far from a random alloy's. The layers share an AO plane at one interface and a BO₂ plane at the other, and the barriers are the mean of the two. Those planes leave no charge even where the cations' valences differ, so any electron gas is left out.", "definitions": "The barrier for electrons is the second layer's conduction edge less the first's, and that for holes is the first's valence edge less the second's. Of the four methods, the last is the result, and the only one that the check against measurements speaks of. The substrate only sets the lattice in the plane. Strain is positive under tension, against a lattice that in an alloy is interpolated linearly between calculated ones.", "barriers_from_the_first_layer_into_the_second_eV": {"r²SCAN": {"electrons": 2.122, "holes": -0.717}, "HSE06": {"electrons": 2.26, "holes": -0.998}, "dielectric-dependent hybrid": {"electrons": 2.305, "holes": -0.738}, "that hybrid with spin–orbit coupling": {"electrons": 2.289, "holes": -0.732}}, "calculated_alignment": "staggered (type II)", "layers": [{"material": "K₀.₅Ag₀.₅NbO₃", "is_an_ordered_model_of_an_alloy": true, "strains_along_the_cell_vectors_in_the_plane_percent": [0.0, 0.0], "principal_strains_in_the_plane_percent": [0.0, 0.0], "strain_along_the_growth_percent": 0.51, "mean_bonds_A": {"Nb–O": 1.986}, "mean_B_O_B_angles_degrees": {"in the plane": 175.0, "across the plane": 174.5}, "electronic_permittivity_r2scan": 6.21, "share_of_exact_exchange": 0.161, "orbitals_of_the_edges_r2scan": {"valence": {"O 2p": 0.817, "Ag 4d": 0.181}, "conduction": {"Nb 4d": 1.0}}, "gap_eV": {"r²SCAN": 1.863, "HSE06": 2.756, "dielectric-dependent hybrid": 2.758, "that hybrid with spin–orbit coupling": 2.731}, "structure_before_relaxing_A": {"symbols": ["O", "O", "O", "O", "O", "O", "O", "O", "O", "O", "O", "O", "Nb", "Nb", "Nb", "Nb", "K", "Ag", "K", "Ag"], "cell": [[5.603, 0.0, 0.0], [0.0, 5.603, 0.0], [0.0, 0.0, 7.924]], "positions": [[1.260675, 1.540825, -0.198096], [4.062175, 1.260675, 0.198096], [1.540825, 4.342325, -0.198096], [4.342325, 4.062175, 0.198096], [0.280156, 0.0, 1.981], [2.521344, 2.8015, 1.981], [1.260675, 1.540825, 4.160096], [4.062175, 1.260675, 3.763904], [1.540825, 4.342325, 4.160096], [4.342325, 4.062175, 3.763904], [-0.280156, 0.0, 5.943], [3.081656, 2.8015, 5.943], [0.0, 0.0, 0.0], [2.8015, 2.8015, 0.0], [0.0, 0.0, 3.962], [2.8015, 2.8015, 3.962], [2.8015, 0.0, 1.981], [0.0, 2.8015, 1.981], [2.8015, 0.0, 5.943], [0.0, 2.8015, 5.943]]}, "structure_after_relaxing_A": {"symbols": ["O", "O", "O", "O", "O", "O", "O", "O", "O", "O", "O", "O", "Nb", "Nb", "Nb", "Nb", "K", "Ag", "K", "Ag"], "cell": [[5.603, 0.0, 0.0], [0.0, 5.603, 0.0], [0.0, 0.0, 7.964309]], "positions": [[1.358058, 1.443508, 7.86889], [4.159883, 1.35847, 0.001757], [1.443117, 4.24453, 7.962552], [4.244942, 4.159492, 0.095419], [0.054377, 0.077967, 1.991077], [2.720238, 2.749438, 1.991077], [1.358058, 1.443508, 4.077573], [4.159883, 1.35847, 3.980398], [1.443117, 4.24453, 3.983911], [4.244942, 4.159492, 3.886736], [5.548623, -0.077967, 5.973231], [2.882762, 2.853562, 5.973231], [-0.0, -0.0, -0.0], [2.8015, 2.8015, -0.0], [-0.0, -0.0, 3.982154], [2.8015, 2.8015, 3.982154], [2.805236, -0.004388, 1.991077], [0.003071, 2.797601, 1.991077], [2.797764, 0.004388, 5.973231], [-0.003071, 2.805399, 5.973231]]}}, {"material": "Ca₀.₅Pb₀.₅ZrO₃", "is_an_ordered_model_of_an_alloy": true, "strains_along_the_cell_vectors_in_the_plane_percent": [-2.69, -2.69], "principal_strains_in_the_plane_percent": [-2.69, -2.69], "strain_along_the_growth_percent": 2.48, "mean_bonds_A": {"Zr–O": 2.088}, "mean_B_O_B_angles_degrees": {"in the plane": 147.8, "across the plane": 154.8}, "electronic_permittivity_r2scan": 5.06, "share_of_exact_exchange": 0.197, "orbitals_of_the_edges_r2scan": {"valence": {"O 2p": 0.723, "Pb 6s": 0.264, "Pb 6p": 0.009}, "conduction": {"O 2p": 0.012, "Zr 4d": 0.965, "Pb 6p": 0.019}}, "gap_eV": {"r²SCAN": 3.268, "HSE06": 4.018, "dielectric-dependent hybrid": 4.325, "that hybrid with spin–orbit coupling": 4.289}, "structure_before_relaxing_A": {"symbols": ["O", "O", "O", "O", "O", "O", "O", "O", "O", "O", "O", "O", "Zr", "Zr", "Zr", "Zr", "Ca", "Pb", "Ca", "Pb"], "cell": [[5.603, 0.0, 0.0], [0.0, 5.603, 0.0], [0.0, 0.0, 8.278438]], "positions": [[1.260675, 1.540825, -0.206937], [4.062175, 1.260675, 0.206937], [1.540825, 4.342325, -0.206937], [4.342325, 4.062175, 0.206937], [0.280183, 0.0, 2.069609], [2.521317, 2.8015, 2.069609], [1.260675, 1.540825, 4.346155], [4.062175, 1.260675, 3.932282], [1.540825, 4.342325, 4.346155], [4.342325, 4.062175, 3.932282], [-0.280183, 0.0, 6.208828], [3.081683, 2.8015, 6.208828], [0.0, 0.0, 0.0], [2.8015, 2.8015, 0.0], [0.0, 0.0, 4.139219], [2.8015, 2.8015, 4.139219], [2.8015, 0.0, 2.069609], [0.0, 2.8015, 2.069609], [2.8015, 0.0, 6.208828], [0.0, 2.8015, 6.208828]]}, "structure_after_relaxing_A": {"symbols": ["O", "O", "O", "O", "O", "O", "O", "O", "O", "O", "O", "O", "Zr", "Zr", "Zr", "Zr", "Ca", "Pb", "Ca", "Pb"], "cell": [[5.603, 0.0, 0.0], [0.0, 5.603, 0.0], [0.0, 0.0, 8.346094]], "positions": [[1.098357, 1.702198, 8.059141], [3.851148, 1.05439, 0.394323], [1.751852, 4.54861, 7.951771], [4.504643, 3.900802, 0.286952], [0.487448, -0.01639, 2.086523], [2.426547, 3.044036, 2.086523], [1.098357, 1.702198, 4.459999], [3.851148, 1.05439, 3.778724], [1.751852, 4.54861, 4.56737], [4.504643, 3.900802, 3.886095], [5.115552, 0.01639, 6.25957], [3.176453, 2.558964, 6.25957], [-0.0, -0.0, -0.0], [2.8015, 2.8015, -0.0], [-0.0, -0.0, 4.173047], [2.8015, 2.8015, 4.173047], [2.815534, -0.195765, 2.086523], [-0.012629, 2.662963, 2.086523], [2.787466, 0.195765, 6.25957], [0.012629, 2.940037, 6.25957]]}}], "superlattice": {"thicknesses_A": {"Ca₀.₅Pb₀.₅ZrO₃": 23.0, "K₀.₅Ag₀.₅NbO₃": 25.9}, "atoms_held": [1, 3, 6, 8, 11, 14, 17, 20, 23, 26, 29, 31, 34, 36, 39, 42, 45, 48, 51, 53, 56, 59, 63, 66, 70, 73, 76, 79, 82, 85, 89, 92, 95, 98, 102, 105, 108, 111, 115, 118], "structure_before_relaxing_A": {"symbols": ["O", "O", "O", "O", "O", "O", "O", "O", "O", "O", "O", "O", "O", "O", "O", "O", "O", "O", "O", "O", "O", "O", "O", "O", "O", "O", "O", "O", "O", "O", "O", "O", "O", "Zr", "Zr", "Zr", "Zr", "Zr", "Zr", "Zr", "Zr", "Zr", "Zr", "Zr", "Ca", "Ca", "Ca", "Pb", "Pb", "Pb", "Ca", "Ca", "Pb", "Pb", "Pb", "O", "O", "O", "O", "O", "O", "O", "O", "O", "O", "O", "O", "O", "O", "O", "O", "O", "O", "O", "O", "O", "O", "O", "O", "O", "O", "O", "O", "O", "O", "O", "O", "O", "O", "O", "O", "O", "O", "O", "Nb", "Nb", "Nb", "Nb", "Nb", "Nb", "Nb", "Nb", "Nb", "Nb", "Nb", "Nb", "Nb", "K", "K", "K", "Ag", "Ag", "Ag", "K", "K", "K", "K", "Ag", "Ag", "Ag"], "cell": [[5.603, 0.0, 0.0], [0.0, 5.603, 0.0], [0.0, 0.0, 48.835763]], "positions": [[1.098357, 1.702198, 48.54881], [1.098357, 1.702198, 8.059141], [1.098357, 1.702198, 16.405235], [3.851148, 1.05439, 8.740417], [3.851148, 1.05439, 17.086511], [1.751852, 4.54861, 48.44144], [1.751852, 4.54861, 7.951771], [1.751852, 4.54861, 16.297865], [4.504643, 3.900802, 8.633046], [4.504643, 3.900802, 16.97914], [0.487448, 5.58661, 2.086523], [0.487448, 5.58661, 10.432617], [0.487448, 5.58661, 18.778711], [2.426547, 3.044036, 2.086523], [2.426547, 3.044036, 10.432617], [2.426547, 3.044036, 18.778711], [1.098357, 1.702198, 4.459999], [1.098357, 1.702198, 12.806093], [1.098357, 1.702198, 21.152187], [3.851148, 1.05439, 3.778724], [3.851148, 1.05439, 12.124818], [3.851148, 1.05439, 20.470912], [1.751852, 4.54861, 4.56737], [1.751852, 4.54861, 12.913464], [1.751852, 4.54861, 21.259558], [4.504643, 3.900802, 3.886095], [4.504643, 3.900802, 12.232189], [4.504643, 3.900802, 20.578283], [5.115552, 0.01639, 6.25957], [5.115552, 0.01639, 14.605664], [3.176453, 2.558964, 6.25957], [3.176453, 2.558964, 14.605664], [3.176453, 2.558964, 22.951758], [-0.0, -0.0, 0.0], [-0.0, -0.0, 8.346094], [-0.0, -0.0, 16.692188], [2.8015, 2.8015, 8.346094], [2.8015, 2.8015, 16.692188], [-0.0, -0.0, 4.173047], [-0.0, -0.0, 12.519141], [-0.0, -0.0, 20.865235], [2.8015, 2.8015, 4.173047], [2.8015, 2.8015, 12.519141], [2.8015, 2.8015, 20.865235], [2.815534, 5.407235, 2.086523], [2.815534, 5.407235, 10.432617], [2.815534, 5.407235, 18.778711], [5.590371, 2.662963, 2.086523], [5.590371, 2.662963, 10.432617], [5.590371, 2.662963, 18.778711], [2.787466, 0.195765, 6.25957], [2.787466, 0.195765, 14.605664], [0.012629, 2.940037, 6.25957], [0.012629, 2.940037, 14.605664], [0.012629, 2.940037, 22.951758], [1.358058, 1.443508, 24.847417], [1.358058, 1.443508, 32.811726], [1.358058, 1.443508, 40.776035], [4.159883, 1.35847, 24.944593], [4.159883, 1.35847, 32.908902], [4.159883, 1.35847, 40.873211], [4.159883, 1.35847, 0.001757], [1.443117, 4.24453, 24.941079], [1.443117, 4.24453, 32.905388], [1.443117, 4.24453, 40.869697], [4.244942, 4.159492, 25.038255], [4.244942, 4.159492, 33.002564], [4.244942, 4.159492, 40.966873], [4.244942, 4.159492, 0.095419], [0.054377, 0.077967, 26.933913], [0.054377, 0.077967, 34.898222], [0.054377, 0.077967, 42.862531], [2.720238, 2.749438, 26.933913], [2.720238, 2.749438, 34.898222], [2.720238, 2.749438, 42.862531], [1.358058, 1.443508, 29.020409], [1.358058, 1.443508, 36.984718], [1.358058, 1.443508, 44.949027], [4.159883, 1.35847, 28.923234], [4.159883, 1.35847, 36.887543], [4.159883, 1.35847, 44.851852], [1.443117, 4.24453, 28.926747], [1.443117, 4.24453, 36.891056], [1.443117, 4.24453, 44.855365], [4.244942, 4.159492, 28.829572], [4.244942, 4.159492, 36.793881], [4.244942, 4.159492, 44.75819], [5.548623, 5.525033, 22.951758], [5.548623, 5.525033, 30.916067], [5.548623, 5.525033, 38.880376], [5.548623, 5.525033, 46.844685], [2.882762, 2.853562, 30.916067], [2.882762, 2.853562, 38.880376], [2.882762, 2.853562, 46.844685], [-0.0, -0.0, 24.942836], [-0.0, -0.0, 32.907145], [-0.0, -0.0, 40.871454], [2.8015, 2.8015, 24.942836], [2.8015, 2.8015, 32.907145], [2.8015, 2.8015, 40.871454], [2.8015, 2.8015, 0.0], [-0.0, -0.0, 28.92499], [-0.0, -0.0, 36.889299], [-0.0, -0.0, 44.853608], [2.8015, 2.8015, 28.92499], [2.8015, 2.8015, 36.889299], [2.8015, 2.8015, 44.853608], [2.805236, 5.598612, 26.933913], [2.805236, 5.598612, 34.898222], [2.805236, 5.598612, 42.862531], [0.003071, 2.797601, 26.933913], [0.003071, 2.797601, 34.898222], [0.003071, 2.797601, 42.862531], [2.797764, 0.004388, 22.951758], [2.797764, 0.004388, 30.916067], [2.797764, 0.004388, 38.880376], [2.797764, 0.004388, 46.844685], [5.599929, 2.805399, 30.916067], [5.599929, 2.805399, 38.880376], [5.599929, 2.805399, 46.844685]]}, "structure_after_relaxing_A": {"symbols": ["O", "O", "O", "O", "O", "O", "O", "O", "O", "O", "O", "O", "O", "O", "O", "O", "O", "O", "O", "O", "O", "O", "O", "O", "O", "O", "O", "O", "O", "O", "O", "O", "O", "Zr", "Zr", "Zr", "Zr", "Zr", "Zr", "Zr", "Zr", "Zr", "Zr", "Zr", "Ca", "Ca", "Ca", "Pb", "Pb", "Pb", "Ca", "Ca", "Pb", "Pb", "Pb", "O", "O", "O", "O", "O", "O", "O", "O", "O", "O", "O", "O", "O", "O", "O", "O", "O", "O", "O", "O", "O", "O", "O", "O", "O", "O", "O", "O", "O", "O", "O", "O", "O", "O", "O", "O", "O", "O", "O", "Nb", "Nb", "Nb", "Nb", "Nb", "Nb", "Nb", "Nb", "Nb", "Nb", "Nb", "Nb", "Nb", "K", "K", "K", "Ag", "Ag", "Ag", "K", "K", "K", "K", "Ag", "Ag", "Ag"], "cell": [[5.603, 0.0, 0.0], [0.0, 5.603, 0.0], [0.0, 0.0, 48.835763]], "positions": [[1.143702, 1.758136, 48.611426], [1.098357, 1.702198, 8.059141], [1.073865, 1.721286, 16.435321], [3.851148, 1.05439, 8.740417], [3.822185, 1.033629, 17.042418], [1.662826, 4.448974, 48.85972], [1.751852, 4.54861, 7.951771], [1.757023, 4.565944, 16.325316], [4.504643, 3.900802, 8.633046], [4.53019, 3.872192, 16.930538], [0.435114, 5.701383, 2.113546], [0.487448, 5.58661, 10.432617], [0.406101, 5.652839, 18.747394], [2.448599, 2.935706, 2.07969], [2.426547, 3.044036, 10.432617], [2.512275, 2.999231, 18.755295], [1.050471, 1.734046, 4.444821], [1.098357, 1.702198, 12.806093], [1.046367, 1.746956, 21.115741], [3.810392, 1.025008, 3.818266], [3.851148, 1.05439, 12.124818], [3.881744, 1.067097, 20.414794], [1.738016, 4.551961, 4.527293], [1.751852, 4.54861, 12.913464], [1.747242, 4.532618, 20.873303], [4.490585, 3.900796, 3.888213], [4.504643, 3.900802, 12.232189], [4.545236, 3.856877, 20.862078], [5.115858, 0.029209, 6.267879], [5.115552, 0.01639, 14.605664], [3.15947, 2.557608, 6.255515], [3.176453, 2.558964, 14.605664], [3.018139, 2.774634, 23.015515], [0.003793, 0.01163, 0.049895], [0.0, 0.0, 8.346094], [-0.029692, 0.003847, 16.664937], [2.8015, 2.8015, 8.346094], [2.802617, 2.803584, 16.678446], [-0.021746, 0.007339, 4.192616], [0.0, 0.0, 12.519141], [0.02543, -0.003765, 20.81994], [2.794312, 2.786177, 4.159286], [2.8015, 2.8015, 12.519141], [2.775783, 2.777246, 20.839461], [2.792379, 5.381317, 2.065998], [2.815534, 5.407235, 10.432617], [2.733712, 5.418906, 18.755041], [5.607258, 2.686978, 2.082788], [5.590371, 2.662963, 10.432617], [5.582748, 2.65585, 18.789199], [2.786054, 0.18652, 6.243815], [2.787466, 0.195765, 14.605664], [0.004388, 2.933598, 6.260857], [0.012629, 2.940037, 14.605664], [-0.090531, 2.912505, 22.919448], [1.454704, 1.389653, 24.909704], [1.358058, 1.443508, 32.811726], [1.310817, 1.514261, 40.741004], [4.261812, 1.43153, 25.072371], [4.159883, 1.35847, 32.908902], [4.132983, 1.366953, 40.887506], [3.878222, 1.248795, 0.396959], [1.458241, 4.227413, 24.908899], [1.443117, 4.24453, 32.905388], [1.491587, 4.308788, 40.864765], [4.263088, 4.187057, 25.091967], [4.244942, 4.159492, 33.002564], [4.257442, 4.162472, 40.992455], [4.274908, 4.081022, 0.382004], [0.103972, 0.007672, 26.984019], [0.054377, 0.077967, 34.898222], [0.105507, 0.109008, 42.852627], [2.710963, 2.776261, 26.967435], [2.720238, 2.749438, 34.898222], [2.658526, 2.735925, 42.871456], [1.330633, 1.481126, 29.054326], [1.358058, 1.443508, 36.984718], [1.339755, 1.475252, 45.029543], [4.113132, 1.29025, 28.927894], [4.159883, 1.35847, 36.887543], [4.109273, 1.278068, 44.824253], [1.511334, 4.279889, 28.983377], [1.443117, 4.24453, 36.891056], [1.534359, 4.269756, 44.908689], [4.324593, 4.085239, 28.851015], [4.244942, 4.159492, 36.793881], [4.340101, 4.067681, 44.644829], [5.498658, 5.573496, 23.01813], [5.548012, 5.501349, 30.928284], [5.548623, 5.525033, 38.880376], [5.463678, 5.429891, 46.796485], [2.9059, 2.845636, 30.933371], [2.882762, 2.853562, 38.880376], [3.08977, 2.865991, 46.8896], [-0.071185, 0.04981, 24.982421], [0.0, 0.0, 32.907145], [0.018288, -0.110857, 40.896621], [2.72569, 2.834468, 24.988586], [2.8015, 2.8015, 32.907145], [2.798074, 2.701257, 40.843779], [2.779259, 2.819784, -0.028178], [-0.000523, 0.143699, 28.947576], [0.0, 0.0, 36.889299], [0.004369, 0.132567, 44.892866], [2.820012, 2.935681, 28.951351], [2.8015, 2.8015, 36.889299], [2.843049, 2.918706, 44.803637], [2.797134, 5.640633, 26.96308], [2.805236, 5.598612, 34.898222], [2.821731, 5.598504, 42.855968], [0.012003, 2.884733, 27.003334], [0.003071, 2.797601, 34.898222], [0.031793, 2.789462, 42.860098], [2.777442, 0.036084, 22.955195], [2.800215, 0.039063, 30.945481], [2.797764, 0.004388, 38.880376], [2.788904, 0.076501, 46.847398], [5.623421, 2.869979, 30.955779], [5.599929, 2.805399, 38.880376], [5.614087, 2.909746, 46.84015]]}}, "run_times": ["r²SCAN relaxation of a strained layer in the DFT code, 4 runs (20 atoms): 39 to 84 s each on 16 vCPUs (AMD EPYC, Intel Xeon).", "r²SCAN bands and permittivity of a strained layer in the DFT code, 2 runs (20 atoms): 101 to 166 s each on 16 vCPUs (Intel Xeon).", "r²SCAN, HSE06, dielectric-dependent hybrid and spin–orbit levels of a strained layer in the DFT code, 2 runs (20 atoms): 307 to 316 s each on 16 vCPUs (AMD EPYC, Intel Xeon).", "r²SCAN relaxation of the superlattice (120 atoms): 624 s on 16 vCPUs (Intel Xeon)."]}